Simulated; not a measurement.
{"formula": "SrPd2PtAs", "space_group": "P4/nmm", "property": "optical response and colour of a metal", "method": {"name": "r²SCAN", "program": "dft", "known_error": "In our tests on 21 metals, its reflectance near 633 nm missed the measured one by 4 percentage points in the median, but by 19 to 28 in copper, TiN and AuAl₂, and in an earlier test by 38 in VN."}, "notes": ["The spectrum is that of independent particles, without local fields or spin–orbit coupling. The free electrons' damping isn't calculated, but taken as 0.1 eV. The transitions between bands are smeared by 0.1 eV, and their lifetimes, which would smooth peaks and dips, are left out.", "A reflectance is a flat surface's at normal incidence, and the colour is that of its mirror reflection in daylight. They and ε are means over polarisations. The film is free-standing and has that mean ε, and the sunlight is AM1.5G. The sphere is far smaller than the wavelength, and a value for a range is a mean over photon energy. The dip is the lowest clear local minimum from 390 to 750 nm, and its place is only rough.", "The lowest plasmon is taken as the first energy at which ε₁ rises through zero with an ε₂ under 2, or under 5 if that zero is sharp. The strongest peak of energy loss can lie far higher. Over 8 eV ε₁ often grazes zero, so the plasmon can be many eV wide, and another zero could have counted. Its energy hasn't been tested against measurement."], "structure": {"origin_choice": 2, "cell": {"a": 5.952, "c": 5.526}, "sites": [["Sr", "2a", 0.75, 0.25, 0], ["Pd", "4e", 0, 0, 0.5], ["Pt", "2c", 0.25, 0.25, 0.165], ["As", "2c", 0.25, 0.25, 0.7363]], "relaxed_in": "r²SCAN", "starting_structure": "a calculated one, made by putting other elements into a structure from the Materials Project or the Crystallography Open Database and relaxing it with the learned potential PET-OMat"}, "values": {"unscreened_plasma_energy_of_free_electrons_eV": 3.49, "least_unscreened_plasma_energy_over_polarisations_eV": 3.06, "polarisation_of_plasmon_and_onset": "along c", "lowest_plasmon_eV": 12.22, "interband_onset_eV": null, "reflectance_percent": {"450 nm": 43, "550 nm": 51, "633 nm": 51, "650 nm": 51}, "permittivity_at_633_nm": {"ε1": -1.0, "ε2": 17}, "dip_in_reflectance": {"wavelength_nm": 460, "reflectance_percent": 43}, "interband_ε2": {"0.5 eV": 42, "0.75 eV": 39, "1 eV": 22, "1.25 eV": 22, "1.5 eV": 21, "2 eV": 16, "3 eV": 13, "5 eV": 5.1}, "plasmonic_quality_−ε1/ε2_at_633_nm": 0.06, "colour_CIELAB": {"L*": 76, "a*": -1, "b*": 7, "C*": 7}, "sunlight_absorbed_by_an_opaque_piece_percent": 47, "daylight_through_a_10_nm_film_percent": 32, "width_of_hyperbolic_range_eV": 0.0, "absorption_of_a_small_sphere_in_water_um2_per_um3": {"400 to 700 nm": 18, "700 to 1350 nm": 6.3}, "mean_interband_ε2_from_800_to_2500_nm": 28}, "ground_state": {"method": "r²SCAN", "program": "dft", "energy_above_hull_meV_per_atom": 0, "magnetic_order": "none"}, "notes_on_the_results": {"notes": ["The free electrons' plasma energy is 3.49 eV (3.1 across c and 4.2 along c). The plasmon is given for light polarised along c, where the crystal conducts best. That polarisation's ε₁ first rises through zero at 4.92 eV, but with an ε₂ of 5.8 that is too damped to count as a plasmon. The lowest zero that is sharp, or has little loss, is the plasmon at 12.22 eV.", "Up to 8 eV, the mean ε₂ of the transitions between bands has a local peak of 13 at 3.1 eV. For light polarised along c, the ε₂ of the transitions between bands is already over 1 at 0.3 eV, the lowest energy that is looked at, so no onset is given. A clear window, in which it stays under 1 just above the plasmon, is looked for only where the plasmon lies under 5 eV.", "At 633 nm, by axis, ε is 1.6 + 14i across c and −6.3 + 22i along c. Depending on the polarisation, it reflects 46% across c and 61% along c, a contrast of 15 points.", "The absorption of a small sphere of it in water has no strong, clear peak between 0.5 and 5 eV, but rises to 69 μm² per μm³ by 5 eV. The sphere's plasmon needs ε₁ near −3.5 and a small ε₂.", "From 0.99 eV to 3.11 eV, ε₁ is negative for one polarisation and positive for another, and that is the widest of several such stretches. But to count as hyperbolic it has to be larger in size than ε₂ in both, and no such range is 0.05 eV wide. Within that stretch it comes nearest at 2.64 eV, where ε is 4.3 + 11i across c and −3.9 + 8.4i along c."]}, "run_times": {"this_property": ["r²SCAN single point with independent-particle optics (10 atoms, 300 k-points, 150-point k-mesh for the optics, 177 bands, k·p interpolation between the k-points): 1.8 min on 4 vCPUs (AMD EPYC)."]}}